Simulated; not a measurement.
{"material": "amorphous C₆₇H₃₃ at 2.518 g/cm³", "nominal_atomic_percent": {"C": 67.0, "H": 33.0}, "how_its_cells_were_made": "Learned potentials (NEPs) cooled 6 melts of about 129 atoms (starting temperature 4000 K) at 8.8 to 35 K/ps, at the stated density. Of several coolings of each, the amorphous one of lowest energy was annealed by the learned potential PET-MAD. The amorphous ones were 6 from NEP89. VASP, in r²SCAN+rVV10 without spin, then relaxed each glass's atoms at 0 K. Springs hindered gas molecules from forming while it was hot. The density is an input. So fast a quench leaves far more dangling bonds than a real film has, and the composition may really crystallise or unmix.", "cells": 6, "density": {"method": "It's an input.", "g_per_cm3": 2.52}, "pressure": {"method": "The static pressure at that density, in r²SCAN+rVV10 by our DFT code.", "known_error": "It was within 1.5 GPa of VASP's in 19 films. It depends on the quench, and isn't a prediction of a deposited film's stress.", "caution": "Some of these results are doubtful; see the notes after them.", "gpa": 19.3, "notes_on_the_results": {"caution": ["At this density the quenched network is strongly compressed, so the values below aren't those of a film that is free of stress."]}}, "thermal_conductivity": {"method": "Calculated by the harmonic theory of Allen and Feldman, in r²SCAN+rVV10 without spin, by our plane-wave PAW DFT code. That relaxed each cell's atoms again at its volume, to 0.003 eV/Å, and found its force constants by perturbation theory, at 500 eV and the k-point (¼, ¼, ¼). They were interpolated to 4×4×4 wavevectors, with the long-ranged forces of the Born charges. Those forces are left out in cells 1, 2, 4, 5 and 6, where the filled and empty levels at that k-point, which may be a defect's, lie within 0.5 eV, and the levels there are smeared by 0.05 eV. A mode's diffusivity sums its couplings to the others by the heat flux, and we gave that sum's delta function a Gaussian's standard deviation of 2.8 to 2.9 meV, which is four spacings of the lower half of the modes. The modes have Bose–Einstein statistics, and the structure is frozen at every temperature. Anharmonicity, the long free paths of sound waves, any electrons' heat and a film's interfaces are left out.", "known_error": "It failed its check, and can read far too low. For 17 films of silicon nitride, silicon and carbon at room temperature, it gave a median 0.7 of the measured value, and 0.4 to 1.0 for eight in ten. It told them apart no better than one constant does. Hydrogenated silicon came out at a third of the measured value, and a bulk diamond-like carbon at under a tenth. Three carbon films read 0.8 to 1.5 at room temperature, and 0.4 to 0.9 at 100 K.", "numerical_tests": "In tests on ten networks' cells, more k-points moved the value at 300 K by 1% or less, and the Born charges' forces by up to 3%. Twice the atoms raised silicon's by 11%. VASP's force constants, with our own sum, agreed within about 1% in one cell.", "cautions": ["Some of these results are doubtful; see the notes after them."], "at_300_k_w_per_m_k": 1.65, "its_standard_error_over_the_cells": 0.03, "by_cell_at_300_k_w_per_m_k": {"1": 1.67, "2": 1.74, "3": 1.61, "4": 1.52, "5": 1.68, "6": 1.65}, "thermal_diffusivity_at_300_k_mm2_per_s": 0.847, "by_temperature_w_per_m_k": {"100 K": 0.416, "150 K": 0.756, "200 K": 1.09, "250 K": 1.39, "300 K": 1.65, "400 K": 2.05, "500 K": 2.32, "600 K": 2.51}, "notes_on_the_results": {"cautions": ["In cells 1, 2, 4, 5 and 6, halving or doubling the Gaussian changes the value at 300 K by 10 to 15%.", "In every cell, halving or doubling the Gaussian changes the value at 100 K by 32 to 41%."]}}, "minimum_thermal_conductivity": {"method": "Cahill and Pohl's formula, for comparison, with the speeds of sound from Voigt's averages of VASP's r²SCAN+rVV10 elastic constants. For those a learned potential proposed how the ions follow a strain.", "known_error": "For 17 films, the value at 300 K was a median 0.75 of the measured one, and 0.55 to 1.5 for eight in ten. It told them apart no better than one constant does.", "longitudinal_and_transverse_speeds_km_per_s": [13.7, 8.05], "at_300_k_w_per_m_k": 2.0, "at_high_temperature_w_per_m_k": 5.3}, "thermodynamics": {"method": "Our harmonic sums over the same r²SCAN+rVV10 modes of our DFT code, at constant volume.", "known_error": "They weren't checked against measurements. They leave out anharmonicity, expansion, the glass transition and the configurational entropy.", "heat_capacity_j_per_g_k": {"100 K": 0.0932, "150 K": 0.227, "200 K": 0.393, "250 K": 0.578, "300 K": 0.772, "400 K": 1.14, "500 K": 1.46, "600 K": 1.71}, "vibrational_entropy_at_300_k_j_per_k_and_mole_of_atoms": 3.47, "zero_point_energy_mev_per_atom": 226.0}, "vibrations": {"method": "Our sums over the same harmonic r²SCAN+rVV10 modes and Allen–Feldman diffusivities of our DFT code, with the cells pooled. A participation ratio is 1 where all atoms share a mode's energy equally.", "known_error": "They weren't checked against measurements. In four cells of various glasses, VASP's wavenumbers agreed within about 5 cm⁻¹ (root mean square). So small a cell describes the lowest band poorly, and overstates a localised mode's participation ratio.", "columns": ["per cent of the modes", "their mean diffusivity in mm²/s", "per cent of the conductivity at 300 K", "their mean participation ratio at Γ", "per cent of the infrared intensity at Γ, by the Born charges of cell 3"], "by_wavenumber_per_cm": {"0 to 200": [1.2, 3.137, 17.2, 0.28, 0.1], "200 to 400": [6.9, 1.186, 31.5, 0.36, 1.9], "400 to 600": [11.0, 0.821, 25.9, 0.42, 4.1], "600 to 800": [11.9, 0.663, 15.4, 0.41, 8.2], "800 to 1000": [11.5, 0.449, 6.2, 0.37, 10.2], "1000 to 1200": [14.4, 0.273, 2.6, 0.35, 8.1], "1200 to 1400": [19.8, 0.15, 1.1, 0.3, 13.7], "1400 to 1600": [9.8, 0.058, 0.1, 0.13, 20.7], "1600 to 1800": [2.4, 0.009, 0.0, 0.03, 7.7], "1800 to 2000": [0.1, 0.0, 0.0, 0.02, 1.6], "2800 to 3000": [1.0, 0.001, 0.0, 0.01, 0.6], "3000 to 3200": [5.8, 0.004, 0.0, 0.01, 14.9], "3200 to 3400": [3.9, 0.003, 0.0, 0.01, 5.9], "3400 to 3600": [0.3, 0.001, 0.0, 0.01, 2.2]}}, "run_times": ["r²SCAN+rVV10 relaxation, perturbation theory and Allen–Feldman sums in our DFT code, 5 runs (128 to 132 atoms): 311 to 418 s each on 16 vCPUs (AMD EPYC).", "r²SCAN+rVV10 relaxation, perturbation theory with a field and Allen–Feldman sums in our DFT code (128 atoms): 509 s on 16 vCPUs (AMD EPYC)."]}